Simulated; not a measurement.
{"formula": "LaV0.375Y0.625O3", "space_group": "Pnma", "property": "random alloy", "of": {"alloy": "LaV1-xYxO3", "x": 0.625}, "method": {"name": "r²SCAN+U (U = 1 eV on V) on a special quasirandom cell of 80 atoms, at 0 K and without the entropy of mixing; the gap is HSE06's without spin–orbit coupling, from that cell's highest filled level to its lowest empty one", "program": "The DFT code, and icet 4.0 for the arrangement", "known_error": "In our tests on seven magnetic oxides of Ti or V, HSE06's gap was 0.9 to 2.2 eV wider than the measured one."}, "notes": ["The gap is that of one small arrangement, whose outermost levels may lie on a few atoms, so it can differ in a larger cell.", "r²SCAN+U can choose the wrong magnetic order for an end member, or give one to a crystal that really has none.", "The distances are means over each shared site's 6 nearest atoms.", "The formation energy is relative to double hcp La, hcp Y (ferromagnetic in r²SCAN, unlike the real metal; the moments lower that metal by about 40 meV per Y atom), V's fitted energy and O₂'s fitted energy."], "values": {"band_gap_eV": 2.94, "mixing_energy_meV_per_atom": 36.6, "interaction_parameter_eV_per_shared_site": 0.782, "formation_energy_eV_per_atom": -3.594, "net_spin_moment_μB_per_atom": null, "mean_sizes_of_spin_moments_in_atomic_spheres_μB": {"V": 1.52}, "density_g_per_cm3": 6.15, "volume_Å3_per_atom": 14.13, "volume_above_vegards_law_percent": 0.6, "mean_nearest_neighbour_distances_Å": {"V–O": 2.06, "Y–O": 2.24}}, "structure": {"cell": {"a": 5.912, "b": 8.274, "c": 5.776}, "sites": [["La", "4c", 0.045, 0.25, 0.4903], [{"V": 0.375, "Y": 0.625}, "4a", 0, 0, 0], ["O", "4c", 0.4566, 0.25, 0.6075], ["O", "8d", 0.1987, 0.5565, 0.6941]], "relaxed_in": "r²SCAN+U", "starting_structure": "one between the relaxed LaVO3 and LaYO3, both begun in the structure of LaVO3, which is a measured one from the Crystallography Open Database"}, "ground_state": {"method": "r²SCAN+U", "program": "dft", "energy_above_hull_meV_per_atom": 46}, "notes_on_the_results": {"notes": ["LaYO3 keeps this space group, but differs much from LaVO3 in its atoms' places or its cell's shape, and the mixing energy and Vegard's law are taken from that form.", "Among measured and predicted phases the hull is of LaVO3 (Pnma), La2O3 (P-3m1) and Y2O3 (Ia-3), and lies 9 meV per atom below those end members.", "The cell's spins were started in the antiferromagnetic order that was found for LaVO3, with its ions' orbitals filled as in the end members. No other start was tried, so a lower state may exist, and a real alloy's spins may be disordered. The mixing energy is taken from each end member's own lowest state, which for LaYO3 has no moments.", "The cell's net moment of 0.05 μB per atom doesn't count as a value, since it depends on how this one arrangement shares the atoms between the two directions of spin.", "The structure is the supercell's average, in LaVO3's symmetry, and the atoms lie up to 0.48 Å from its sites. A learned potential took the relaxation's first steps, and DFT finished it."]}, "run_times": {"this_property": ["r²SCAN+U single point, 10 runs (20 atoms): from 9 s (36 k-points, light settings) to 75 s (36 k-points, spin-polarised) on 4 vCPUs, summing to 5.2 min.", "r²SCAN+U single point, 17 runs (spin-polarised, light settings): from 11 s (20 atoms, 36 k-points) to 28 s (40 atoms, 16 k-points) on 16 vCPUs, summing to 5.8 min.", "r²SCAN+U single point (80 atoms, 60 k-points, spin-polarised): 7.5 min on 32 vCPUs (AMD EPYC).", "r²SCAN+U search for the lowest filling of the orbitals, 3 runs (20 atoms, spin-polarised, light settings): from 95 s (12 k-points) to 5.2 min (18 k-points) on 4 vCPUs, summing to 8.9 min.", "r²SCAN+U relaxation, 4 runs (20 atoms, 36 k-points, spin-polarised): from 51 s (5 steps) to 4.1 min (14 steps) on 4 vCPUs (Intel Xeon), summing to 7.8 min.", "r²SCAN+U relaxation, 2 runs (20 atoms, 150 k-points, spin-polarised, 2 steps): 4 to 8 s each on one H100 GPU.", "r²SCAN+U relaxation (80 atoms, 12 k-points, spin-polarised, 7 steps): 7.5 min on 16 vCPUs (AMD EPYC).", "r²SCAN+U single point with band energies (20 atoms, 150 k-points, bands at 144 k-points, spin-polarised): 49 s on 16 vCPUs (Intel Xeon).", "r²SCAN+U single point with band energies, 2 runs (20 atoms, 150 k-points, spin-polarised): 47 s (bands at 30 k-points) and 94 s (bands at 52 k-points) on 4 vCPUs.", "r²SCAN+U single point with band energies, 2 runs (80 atoms, 60 k-points, spin-polarised): 12 min (bands at 46 k-points) and 14 min (bands at 50 k-points) on 32 vCPUs (AMD EPYC).", "The learned potential PET-MAD, first guess at the structure, which DFT may not use (20 atoms): 13 s on 4 vCPUs (AMD EPYC).", "r²SCAN single point, 3 runs (20 atoms): from 21 s (36 k-points, spin-polarised) to 25 s (144 k-points) on 4 vCPUs (AMD EPYC), summing to 70 s.", "r²SCAN relaxation, 2 runs (20 atoms, 6 steps): 9 s (24 k-points) and 14 s (36 k-points) on 16 vCPUs (AMD EPYC).", "r²SCAN single point with band energies, 3 runs (20 atoms, 144 k-points): from 10 s (bands at 15 k-points) to 19 s (bands at 36 k-points) on 16 vCPUs, summing to 43 s.", "The learned potential PET-OMat, relaxations of the shaken end members, with the choice of their supercell (80 atoms): 38 s on 4 vCPUs (Intel Xeon).", "icet and the learned potential PET-OMat, search for a special quasirandom structure, and its relaxation to start DFT from (80 atoms): 36 s on 4 vCPUs (Intel Xeon).", "r²SCAN+U relaxation, unconverged (80 atoms, 12 k-points, spin-polarised, 6 steps): 10 min on 16 vCPUs (AMD EPYC).", "HSE06 single point with band energies (80 atoms, 4 k-points, bands at 3 k-points, spin-polarised): 8.5 min on 32 vCPUs (AMD EPYC).", "Together these used 31 vCPU-hours and 13 s of an H100.", "Its runs, timed or not, include those on its pure end members."]}}